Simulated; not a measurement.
{"formula": "TiRh4", "space_group": "I4/m", "property": "orbital make-up of the electronic states", "method": {"name": "r²SCAN, with Löwdin's projections of the states", "program": "our DFT code", "known_error": "In our tests on 61 crystals, our DFT code and VASP agreed within 0.05 eV on a centre and 1 point on a share nine times in ten, but another choice of orbitals often changes a share by 10 to 60% of itself, and typically moves a centre by 0.1 eV, or by 0.3 for an early metal's d and 0.7 for a metal's p."}, "notes": ["Our DFT code projects the states on free atoms' orbitals, made orthogonal by Löwdin's method, and our own script averages over energy, so counts and shares are approximate.", "A shell's centre is the mean energy of the middle 80% of its filled states, over all its element's atoms, and its marks are the means around their 10% and 90% points. Its count includes its share of the bonds, so a formally empty shell has one too.", "Energies are from the Fermi level, and states are counted down to −12 eV, or −17 for Ti 3d. A shell may have gaps between its marks, so its centre is a mean and needn't be a level. Weight in a distant band can pull a mark far out, and the centre too.", "Densities of states are of both spins, and are converged to about 5%, except beside narrow peaks and in dips. Those at the Fermi level are averaged over about 0.1 eV, so beside a steep edge they take in its tail.", "The rest of the states lies in shells that aren't named, such as most elements' outer s, or in no orbital, as between the atoms. Most metals' empty p shells aren't projected on, so their neighbours' counts and shares take in part of that weight."], "values": {"filled_shells": {"Ti 3d": {"electrons_per_atom": 2.7, "centre_eV": -2.48, "lower_mark_eV": -5.0, "upper_mark_eV": -0.5}, "Rh 4d": {"electrons_per_atom": 8.2, "centre_eV": -2.97, "lower_mark_eV": -5.1, "upper_mark_eV": -0.8}}, "states_at_the_fermi_level_per_eV_per_atom": 0.66, "mean_states_per_eV_per_atom_in_ranges_from_the_fermi_level": {"−1.5 to 0 eV": 1.19, "−0.3 to 0 eV": 0.76, "0 to 0.3 eV": 0.7, "0 to 1.5 eV": 0.93}, "shares_at_the_fermi_level_percent": {"Rh 4d": 84, "Ti 3d": 10, "the rest": 6}, "states_at_the_fermi_level_per_eV_per_atom_of_its_element": {"Ti 3d": 0.33, "Rh 4d": 0.69}}, "structure": {"cell": {"a": 6.005, "c": 3.877}, "sites": [["Ti", "2a", 0, 0, 0], ["Rh", "8h", 0.1967, 0.3966, 0]], "relaxed_in": "r²SCAN", "starting_structure": "a calculated one from the Alexandria database"}, "ground_state": {"method": "r²SCAN", "program": "our DFT code", "energy_above_hull_meV_per_atom": 74, "magnetic_order": "none"}, "notes_on_the_results": {"notes": ["Within 1.5 eV of the Fermi level the density of states, per eV and atom and averaged over about 0.1 eV, is highest (1.66) at −0.85 eV. Within 1.5 eV of the Fermi level it is lowest (0.43) at the upper end of that range."]}, "run_times": {"this_property": ["Our DFT code, r²SCAN single point with density of states (5 atoms, 11×11×11 k-mesh, 20×20×20 k-mesh for the density of states): 22 s on 16 vCPUs (Intel Xeon)."]}}